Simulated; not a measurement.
{"formula": "La4Ni6Al23", "space_group": "C2/m", "property": "relaxed structure and formation energy", "method": {"name": "r²SCAN", "program": "dft", "known_error": "On alloys and other crystals with few anions or none in our tests, it missed measured formation enthalpies by 0.05 eV per atom and volumes by 1.5% on average. Its competing phases and elements may have used any of our builds. Put on one zero, their energies agreed within 0.13 meV per atom in nine of ten, but about one magnetic run in fifty ended in another state."}, "notes": ["A learned potential took the relaxation's first steps, and DFT finished it. No distortion of lower symmetry was looked for, except any that an order of spins or orbitals brings, so the crystal may be unstable against one.", "The hull is built from a list of measured and predicted phases of these elements, in the same method. Most of those were relaxed by a learned potential and then loosely by DFT, which in a few left the potential's cell as it was.", "In our tests the cohesive energies of 22 transition metals missed by 0.4 eV per atom on average, and a compound carries its elements' errors in proportion.", "The states at the Fermi level are averaged over about 0.1 eV.", "A label such as La1 counts that element's sites, in the structure's order.", "The formation energy is relative to double hcp La, ferromagnetic fcc Ni and fcc Al.", "Our list of phases has no other structure of this formula, so none was compared."], "values": {"formation_energy_eV_per_atom": -0.513, "energy_above_hull_meV_per_atom": 19, "cohesive_energy_eV_per_atom": 4.34, "band_gap_eV": 0.0, "states_at_fermi_level_per_eV_per_atom": 0.26, "unenhanced_sommerfeld_coefficient_mJ_per_K2_per_mol_of_atoms": 0.6, "density_g_per_cm3": 4.49, "volume_Å3_per_atom": 17.14, "magnetic_order": "none", "dimensions_of_bonding": 3, "is_polar": false, "nearest_neighbours_Å": {"Ni–Al": 2.34, "Al–Al": 2.6, "La–Al": 3.11}, "neighbours": {"La1 and La2": "13 Al at 3.11 to 3.39 Å and 2 Ni at 3.28 to 3.31 Å", "Ni1": "10 Al at 2.43 to 2.97 Å", "Ni2": "7 Al at 2.34 to 2.52 Å and 2 La at 3.31 Å", "Ni3": "8 Al at 2.35 to 2.56 Å and 2 La at 3.28 Å", "Al1": "8 Al (4 at 2.96, 2 at 3.20 and 2 at 3.23 Å) and 4 La at 3.18 Å [cuboctahedron]", "Al2": "8 Al at 2.91 to 3.33 Å and 4 La (2 at 3.16 and 2 at 3.18 Å) [cuboctahedron]", "Al3": "4 Ni (1 at 2.43, 2 at 2.56 and 1 at 2.97 Å), 6 Al at 2.66 to 2.84 Å and 1 La at 3.29 Å", "Al4": "2 Ni at 2.45 and 2.48 Å (154° apart), 7 Al at 2.75 to 3.09 Å and 3 La (2 at 3.29 and 1 at 3.39 Å)", "Al5": "2 Ni at 2.48 and 2.50 Å, 8 Al at 2.74 to 3.12 Å and 2 La at 3.21 Å", "Al6": "3 Ni (1 at 2.47 and 2 at 2.52 Å), 6 Al at 2.61 to 3.20 Å and 3 La (2 at 3.16 and 1 at 3.32 Å)", "Al7": "3 Ni (2 at 2.41 and 1 at 2.52 Å), 7 Al at 2.60 to 3.12 Å and 1 La at 3.11 Å", "Al8": "2 Ni at 2.45 Å, 7 Al at 2.61 to 3.33 Å and 3 La (2 at 3.12 and 1 at 3.34 Å)", "Al9": "1 Ni at 2.34 Å, 8 Al (4 at 2.96, 2 at 3.03 and 2 at 3.12 Å) and 3 La (1 at 3.16, 1 at 3.20 and 1 at 3.26 Å) [distorted cuboctahedron]", "Al10": "3 Ni (2 at 2.53 and 1 at 2.55 Å), 7 Al at 2.70 to 3.09 Å and 2 La at 3.14 Å", "Al11": "3 Ni (1 at 2.35 and 2 at 2.49 Å) and 7 Al at 2.67 to 2.99 Å", "Al12": "8 Al at 2.67 to 3.00 Å, 2 Ni at 2.81 Å and 2 La at 3.24 and 3.32 Å"}, "lowest_mixture_of_other_formulas": [{"formula": "LaNiAl6", "space_group": "P4/mmm", "share_of_atoms": 0.582, "formation_energy_eV_per_atom": -0.458, "structure_is_from": "Alexandria"}, {"formula": "LaNi2Al5", "space_group": "Immm", "share_of_atoms": 0.388, "formation_energy_eV_per_atom": -0.636, "structure_is_from": "the Materials Project"}, {"formula": "Ni2Al3", "space_group": "P-3m1", "share_of_atoms": 0.03, "formation_energy_eV_per_atom": -0.64, "structure_is_from": "the Materials Project"}], "energy_above_that_mixture_meV_per_atom": 19}, "structure": {"cell": {"a": 16.179, "b": 4.127, "c": 18.435, "beta": 113.24}, "sites": [["La", "4i", 0.2636, 0, 0.716], ["La", "4i", 0.4297, 0, 0.0937], ["Ni", "4i", 0.006, 0, 0.6294], ["Ni", "4i", 0.2259, 0, 0.8967], ["Ni", "4i", 0.31, 0, 0.4345], ["Al", "2a", 0, 0, 0], ["Al", "4i", 0.0812, 0, 0.1907], ["Al", "4i", 0.0896, 0, 0.5451], ["Al", "4i", 0.0895, 0, 0.7746], ["Al", "4i", 0.1432, 0, 0.3617], ["Al", "4i", 0.2064, 0, 0.0228], ["Al", "4i", 0.2533, 0, 0.5438], ["Al", "4i", 0.2801, 0, 0.177], ["Al", "4i", 0.3736, 0, 0.9033], ["Al", "4i", 0.3958, 0, 0.3444], ["Al", "4i", 0.4277, 0, 0.5605], ["Al", "4i", 0.4686, 0, 0.7155]], "relaxed_in": "r²SCAN", "before_relaxation": {"source": "a guess, made by putting other elements into another crystal's structure, and relaxing or resizing it with learned potentials", "space_group": "C2/m", "cell": {"a": 16.145, "b": 4.137, "c": 18.417, "beta": 113.28}, "sites": [["La", "4i", 0.2629, 0, 0.7156], ["La", "4i", 0.4286, 0, 0.0936], ["Ni", "4i", 0.0056, 0, 0.6287], ["Ni", "4i", 0.2265, 0, 0.8959], ["Ni", "4i", 0.309, 0, 0.4343], ["Al", "2a", 0, 0, 0], ["Al", "4i", 0.082, 0, 0.1896], ["Al", "4i", 0.0894, 0, 0.5444], ["Al", "4i", 0.0896, 0, 0.7743], ["Al", "4i", 0.1426, 0, 0.3611], ["Al", "4i", 0.2059, 0, 0.0226], ["Al", "4i", 0.254, 0, 0.544], ["Al", "4i", 0.2776, 0, 0.1769], ["Al", "4i", 0.3747, 0, 0.9034], ["Al", "4i", 0.395, 0, 0.3447], ["Al", "4i", 0.4281, 0, 0.5604], ["Al", "4i", 0.4687, 0, 0.7154]]}}, "notes_on_the_results": {"notes": ["The relaxed crystal is itself among the listed phases, one built by analogy with a form of Ce₄Ni₆Al₂₃.", "No lower state came from starting with parallel spins."]}, "run_times": {"relaxation_and_ground_state": ["The learned potential PET-OMat, first guess at the structure, which DFT may not use (33 atoms): 8 s on 4 vCPUs (AMD EPYC).", "r²SCAN single point, 5 runs (33 atoms): from 20 s (80 k-points, spin-polarised, light settings) to 29 s (225 k-points) on 16 vCPUs, summing to 2.1 min.", "r²SCAN relaxation (33 atoms, 80 k-points, 5 steps): 29 s on 16 vCPUs (AMD EPYC).", "r²SCAN single point with band energies (33 atoms, 80 k-points, bands at 155 k-points): 41 s on 16 vCPUs (AMD EPYC).", "Together these used 52 vCPU-minutes."]}}